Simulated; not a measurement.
{"formula": "Zr4MnZn3", "space_group": "P4/mmm", "property": "orbital make-up of the electronic states", "method": {"name": "r²SCAN, with Löwdin's projections of the states", "program": "our DFT code", "known_error": "In our tests on 61 crystals, our DFT code and VASP agreed within 0.05 eV on a centre and 1 point on a share nine times in ten, but another choice of orbitals often changes a share by 10 to 60% of itself, and typically moves a centre by 0.1 eV, or by 0.3 for an early metal's d and 0.7 for a metal's p."}, "notes": ["Our DFT code projects the states on free atoms' orbitals, made orthogonal by Löwdin's method, and our own script averages over energy, so counts and shares are approximate.", "A shell's centre is the mean energy of the middle 80% of its filled states, over all its element's atoms, and its marks are the means around their 10% and 90% points. Its count includes its share of the bonds, so a formally empty shell has one too.", "In our tests against measurement (in arXiv:1505.05245 and arXiv:2007.11150), r²SCAN put the d states of Zn and Cd 1.6 to 3.2 eV too high.", "Energies are from the Fermi level, and states are counted down to −12 eV, or −17 for Zr 4d and Zn 3d. A shell may have gaps between its marks, so its centre is a mean and needn't be a level. Weight in a distant band can pull a mark far out, and the centre too.", "Densities of states are of both spins, and are converged to about 5%, except beside narrow peaks and in dips. Those at the Fermi level are averaged over about 0.1 eV, so beside a steep edge they take in its tail.", "The rest of the states lies in shells that aren't named, such as most elements' outer s, or in no orbital, as between the atoms. Most metals' empty p shells aren't projected on, so their neighbours' counts and shares take in part of that weight.", "The remaining notes are on the crystal's structure and ground state.", "r²SCAN can give a metal moments that are too large, or that the real one lacks, and can choose the wrong order."], "caution": "The crystal's structure or ground state is in some doubt; see the notes after the results.", "values": {"filled_shells": {"Zr 4d": {"electrons_per_atom": 3.4, "centre_eV": -1.85, "lower_mark_eV": -4.7, "upper_mark_eV": -0.5}, "Mn 3d": {"electrons_per_atom": 5.6, "centre_eV": -2.61, "lower_mark_eV": -3.5, "upper_mark_eV": -0.7}, "Zn 3d": {"electrons_per_atom": 9.9, "centre_eV": -7.35, "lower_mark_eV": -7.5, "upper_mark_eV": -7.2}}, "states_at_the_fermi_level_per_eV_per_atom": 0.55, "mean_states_per_eV_per_atom_in_ranges_from_the_fermi_level": {"−1.5 to 0 eV": 0.78, "−0.3 to 0 eV": 0.56, "0 to 0.3 eV": 0.71, "0 to 1.5 eV": 0.82}, "shares_at_the_fermi_level_percent": {"Zr 4d": 59, "Mn 3d": 20, "Zn 3d": 1, "the rest": 21}, "states_at_the_fermi_level_per_eV_per_atom_of_its_element": {"Zr 4d": 0.65, "Mn 3d": 0.87, "Zn 3d": 0.008}}, "structure": {"cell": {"a": 3.313, "c": 13.476}, "sites": [["Zr", "2g", 0, 0, 0.1258], ["Zr", "2g", 0, 0, 0.3759], ["Mn", "1c", 0.5, 0.5, 0], ["Zn", "1d", 0.5, 0.5, 0.5], ["Zn", "2h", 0.5, 0.5, 0.2524]], "relaxed_in": "r²SCAN", "starting_structure": "a calculated one from the Alexandria database"}, "ground_state": {"method": "r²SCAN", "program": "our DFT code", "energy_above_hull_meV_per_atom": 39, "magnetic_order": "ferromagnetic", "kind_of_order_is_decided_in_this_method": false}, "notes_on_the_results": {"notes": ["Within 1.5 eV of the Fermi level the density of states, per eV and atom and averaged over about 0.1 eV, is highest (1.16) at −0.75 eV. Within 1.5 eV of the Fermi level it is lowest (0.54) at −0.05 eV.", "The remaining notes are on the crystal's structure and ground state.", "The magnetic order is undecided, since the lowest states are too close to rank with confidence."]}, "run_times": {"this_property": ["Our DFT code, r²SCAN single point with density of states (8 atoms, 363 k-points, 2,000-point k-mesh for the density of states, spin-polarised): 38 s on 16 vCPUs (AMD EPYC)."]}}